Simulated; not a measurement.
{"formula": "GaMo4Se4S4", "space_group": "F-43m", "property": "refractive index and optical absorption", "method": {"name": "r²SCAN by independent particles, moved to HSE06's gap, without excitons, local fields, phonons or spin–orbit coupling", "program": "dft", "known_error": "We have no test on magnets, and in our tests on 54 other crystals with direct gaps over 1.2 eV, it missed the refractive index measured below the gap by 3% on average."}, "notes": ["The onsets share the error of HSE06's gap. We have no test on such magnets, and in our tests on 44 magnetic insulators of 3d metals HSE06 missed the measured gap by 0.7 eV on average.", "The remaining notes are on the crystal's structure and ground state.", "r²SCAN can choose the wrong magnetic order, or give one to a crystal that really has none."], "caution": "Some of these results are doubtful; see the notes after them.", "values": {"refractive_index_at_long_wavelengths": 3.33, "electronic_permittivity": 11.1, "refractive_index_at_589_nm": 3.77, "abbe_number": null, "onset_of_direct_absorption_at_1_per_μm_eV": 1.0, "onset_above_band_gap_eV": 0.01, "onset_of_direct_absorption_at_10_per_μm_eV": 1.25, "direct_absorption_at_589_nm_per_μm": 5.9, "efficiency_of_an_ideal_solar_cell_0.5_μm_thick_by_direct_absorption_percent": 21.1}, "structure": {"cell": {"a": 10.114}, "sites": [["Ga", "4a", 0, 0, 0], ["Mo", "16e", 0.4019, 0.4019, 0.4019], ["Se", "16e", 0.1359, 0.1359, 0.1359], ["S", "16e", 0.6297, 0.6297, 0.6297]], "relaxed_in": "r²SCAN", "starting_structure": "a calculated one from the Materials Project"}, "ground_state": {"method": "r²SCAN", "program": "dft", "energy_above_hull_meV_per_atom": 0, "magnetic_order": "ferromagnetic", "kind_of_order_is_decided_in_this_method": false}, "notes_on_the_results": {"notes": ["Every transition is moved up by 0.63 eV, which makes the least direct gap 0.99 eV, as in HSE06. That is also its band gap.", "The transition across r²SCAN's least direct gap, at X, is forbidden or nearly so: its Kane energy 2|p|²/m is under 0.01 eV. The first transition at that point whose mean Kane energy is 1 eV or more lies 2.23 eV higher.", "The polarisations' onsets lie close together: their spread, from where one reaches 1 per μm to where all do, is 0.03 eV.", "Up to 8 eV, the mean ε₂, smoothed by 0.1 eV, has peaks of 2.4 at 1.2 eV, 14 at 4.4 eV and 12 at 6.3 eV.", "Light of 589 nm lies above the direct gap, so the index there is the real part of a complex one, which we haven't tested and which can change fast with the wavelength. The mean index rises by 0.0164 from 656 to 486 nm, for an Abbe number of 168.4, which doesn't count, since the crystal absorbs at or near those wavelengths.", "Sunlight (AM1.5G) offers 48.9 mA/cm² above the band gap of 0.99 eV, of which a film 500 nm thick on a mirror, with no reflection at its front, absorbs 33.2. With only the radiative loss of a perfect absorber with that gap, a film's efficiency would be 21.1%. That is as uncertain as the absorption near the edge.", "The shift exceeds the gap that it corrects, so the strength of the absorption near the edge is uncertain. Where that absorption is strong, the index is uncertain too, even at long wavelengths. In a magnet one shift for all transitions is crude, and those within an ion's own shell, which colour many such crystals, are missing. Its magnetic order, with its orbitals, has less symmetry than the given structure, and so adds to any difference between polarisations. Domains, or warmth, would average that part out.", "The order of its spins splits polarisations that the given structure makes alike, so the spread of the onsets is unsure, and the birefringence may owe something to that order.", "HSE06 can hold up moments and open a false gap in a compound of a 4d or 5d metal that is really a metal, as many ruthenates and molybdates are.", "The remaining notes are on the crystal's structure and ground state.", "The magnetic order is undecided, since the lowest states are too close to rank with confidence.", "A distortion to a lower symmetry strains the crystal by up to 0.9% and shifts atoms by up to 0.04 Å, which is averaged out in the structure that is given.", "In r²SCAN, a gap as narrow as this crystal's is often half the real one, or less."]}, "run_times": {"this_property": ["HSE06 single point with band energies, 2 runs (13 atoms, 3×3×3 k-mesh, bands at 8 k-points, spin-polarised): 72 to 92 s each on 16 vCPUs (AMD EPYC).", "PBEsol+U single point, 2 runs (13 atoms, 2×2×2 k-mesh, spin-polarised): 7 to 12 s each on 4 vCPUs (AMD EPYC).", "PBEsol+U search for the lowest filling of the orbitals (13 atoms, 2×2×2 k-mesh, spin-polarised, light settings): 3.1 min on 4 vCPUs (AMD EPYC).", "r²SCAN single point with independent-particle optics (13 atoms, 144 k-points, 72-point k-mesh for the optics, 150 bands, k·p interpolation between the k-points, spin-polarised): 2.0 min on 4 vCPUs (AMD EPYC).", "r²SCAN single point with independent-particle optics (13 atoms, 144 k-points, 1 k-point for the optics, 37 empty bands, spin-polarised): 49 s on 16 vCPUs (AMD EPYC).", "Together these used 79 vCPU-minutes."]}}